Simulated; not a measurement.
{"formula": "Fe2VSi", "space_group": "Fm-3m", "property": "phonon spectrum", "method": {"name": "harmonic phonons by finite displacements in r²SCAN", "program": "The DFT code for the forces and phonopy 4.13 for the interpolation, with our own scripts for the force constants and sums", "known_error": "In our tests on crystals that r²SCAN makes magnetic metals, the highest optical frequency at Γ, without any longitudinal shift, was typically 4% from the measured one and at worst 19% (12 crystals), but it gave a stable ferromagnet (hcp Co) a large imaginary mode in two programs."}, "notes": ["The force constants are from frozen waves at 10 distinct wavevectors, on a superlattice that is at least 10 Å across.", "Its magnetic state has less symmetry than its space group, as has any distortion that comes with it, which can split modes, and where it makes two kinds of one named point, the softer is listed.", "The electrons are smeared by 0.15 eV, which weakens any anomaly that comes from the Fermi surface.", "The sums over the modes are given whether or not the crystal survives to each temperature, and leave out anharmonicity, thermal expansion, the electrons' part and the spins' part.", "The k-points can move a metal's low modes far: in our tests a denser mesh raised one by half in one metal, and made a large imaginary one real in another.", "The spectrum is that of this magnetic state, and weak moments that the real metal lacks could hide an instability.", "An instability that the Fermi surface causes between the calculated wavevectors could be missed, as could a weak one to a uniform strain.", "The Debye temperature is that of a Debye spectrum with the same mean frequency, and can lie far from the usual one, which rests on the sound waves.", "The dispersion's lines are in the reciprocal axes of the conventional cell, and run from Γ up to the wave that doubles the primitive cell. A point with * is interpolated, which is least sure for the lowest branches, and can make a real mode imaginary. The moments make some equivalent directions unlike. Each line is only one of those, and its indices don't say which.", "The remaining notes are on the crystal's structure and ground state.", "r²SCAN can give a metal moments that are too large, or that the real one lacks, and can choose the wrong order."], "caution": "The crystal's structure or ground state is in some doubt; see the notes after the results.", "values": {"has_imaginary_modes": false, "highest_frequency_cm-1": 414, "optical_frequencies_at_gamma_cm-1": [246, 246, 268, 275, 275, 302, 345, 345, 363], "frequencies_at_zone_boundary_cm-1": {"L": [167, 180, 187, 209, 236, 270, 271, 272, 311, 346, 353, 367], "X": [183, 200, 203, 223, 226, 240, 244, 252, 306, 366, 384, 387]}, "dispersion_cm-1": {"(ζ, 0, 0)": {"ζ = 0": [0, 0, 0, 246, 246, 268, 275, 275, 302, 345, 345, 363], "ζ = 1/4*": [64, 68, 86, 250, 258, 265, 265, 268, 289, 352, 353, 367], "ζ = 1/2": [124, 128, 171, 220, 245, 250, 266, 270, 271, 361, 375, 384], "ζ = 3/4*": [174, 176, 191, 231, 235, 249, 255, 260, 260, 365, 382, 398], "ζ = 1": [183, 200, 203, 223, 226, 240, 244, 252, 306, 366, 384, 387]}, "(ζ, ζ, 0)": {"ζ = 0": [0, 0, 0, 246, 246, 268, 275, 275, 302, 345, 345, 363], "ζ = 1/4*": [60, 90, 136, 247, 255, 258, 260, 268, 297, 348, 359, 369], "ζ = 1/2": [120, 160, 211, 221, 230, 243, 257, 260, 318, 349, 359, 379], "ζ = 3/4*": [177, 178, 210, 211, 228, 241, 246, 252, 322, 358, 368, 393], "ζ = 1": [185, 194, 194, 210, 210, 242, 249, 249, 336, 364, 364, 400]}, "(ζ, ζ, ζ)": {"ζ = 0": [0, 0, 0, 246, 246, 268, 275, 275, 302, 345, 345, 363], "ζ = 1/8*": [47, 60, 89, 250, 252, 266, 268, 279, 294, 347, 350, 365], "ζ = 1/4*": [91, 111, 169, 238, 241, 261, 266, 281, 304, 351, 353, 366], "ζ = 3/8*": [133, 156, 209, 224, 231, 252, 270, 277, 314, 348, 353, 367], "ζ = 1/2": [167, 180, 187, 209, 236, 270, 271, 272, 311, 346, 353, 367]}}, "density_of_states": {"bin_width_cm-1": 25, "percent_of_modes": [0, 0, 0, 1, 2, 3, 5, 10, 11, 16, 17, 7, 4, 1, 18, 6, 0]}, "mean_frequency_cm-1": 262, "mean_frequency_by_element_cm-1": {"Fe": 232, "V": 258, "Si": 328}, "debye_temperature_of_the_mean_frequency_K": 503, "widest_gap_cm-1": 9, "branch_groups": [{"branches": 9, "range_cm-1": [0, 336], "kinetic_energy_percent": {"Fe": 61, "V": 30}}, {"branches": 3, "range_cm-1": [345, 414], "kinetic_energy_percent": {"Si": 72, "Fe": 17, "V": 10}}], "zero_point_energy_meV_per_atom": 48.8, "vibrational_free_energy_meV_per_atom": {"50 K": 49, "100 K": 48, "200 K": 38, "298 K": 20, "600 K": -76, "1000 K": -262}, "vibrational_entropy_J_per_K_mol_atoms": {"50 K": 0.5, "100 K": 4.0, "200 K": 13.8, "298 K": 21.9, "600 K": 38.1, "1000 K": 50.6}, "isochoric_heat_capacity_J_per_K_mol_atoms": {"50 K": 1.8, "100 K": 9.3, "200 K": 18.5, "298 K": 21.7, "600 K": 24.1, "1000 K": 24.6}, "isochoric_specific_heat_at_298_K_J_per_g_K": 0.455, "mean_on_site_force_constant_N_per_m": {"Fe": 190, "V": 210, "Si": 185}, "rms_displacement_along_one_axis_at_298_K_Å": {"Fe": 0.06, "V": 0.056, "Si": 0.062}, "rms_displacement_along_one_axis_at_0_K_Å": {"Fe": 0.038, "V": 0.037, "Si": 0.045}}, "structure": {"cell": {"a": 5.629}, "sites": [["Fe", "8c", 0.25, 0.25, 0.25], ["V", "4a", 0, 0, 0], ["Si", "4b", 0.5, 0.5, 0.5]], "relaxed_in": "r²SCAN", "starting_structure": "a calculated one from the Materials Project"}, "ground_state": {"method": "r²SCAN", "program": "dft", "energy_above_hull_meV_per_atom": 0, "magnetic_order": "antiferromagnetic"}, "notes_on_the_results": {"notes": ["The zone's boundary is listed only where a wave doubles the cell. The softest mode there has 66% of its kinetic energy on Fe and 34% on V, and moves the atoms mostly across the wavevector.", "The forces are those of its calculated antiferromagnetic order at 0 K.", "The remaining notes are on the crystal's structure and ground state.", "In its magnetic order, a distortion strains the crystal by up to 2.4%, which is averaged out in the structure that is given."]}, "run_times": {"this_property": ["r²SCAN single point, 29 runs (spin-polarised): from 24 s (8 atoms, 1,536 k-points) to 8.3 min (32 atoms, 384 k-points) on 16 vCPUs (AMD EPYC), summing to 1.8 h.", "phonopy, phonon spectrum and thermal properties from given force constants (4 atoms): 2 s on 4 vCPUs (AMD EPYC).", "phonopy, phonon density of states from given force constants (4 atoms): 2 s on 4 vCPUs (AMD EPYC).", "phonopy, phonon dispersion from given force constants (4 atoms): 2 s on 4 vCPUs (AMD EPYC).", "Together these used 29 vCPU-hours."]}}